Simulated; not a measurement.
{"formula": "PdAu2Sn2Sb2", "space_group": "C2/m", "property": "electric field gradients and quadrupole couplings", "method": {"name": "r²SCAN", "program": "our DFT code", "known_error": "These runs use's own PAW data, which differ from the ground state's."}, "notes": ["The gradients are for atoms at rest. Vzz is the tensor's principal value of largest size. A coupling is the size of eQVzz/h, for the isotope's tabulated quadrupole moment Q (Stone, IAEA, INDC(NDS)-0833, 2021).", "Spin–orbit coupling is left out, which can move the gradients at and beside Au, Sn and Sb. In our tests it moved some heavy elements' by next to nothing, and Bi's in Bi₂Se₃ by over half."], "caution": "Some of these results are doubtful; see the notes after them.", "values": {"sites": {"Pd": {"Vzz_1e21_V_per_m2": -3.09, "asymmetry": 0.15, "isotope": "105Pd", "quadrupole_coupling_size_MHz": 49.3, "highest_NQR_line_MHz": 14.7}, "Au": {"Vzz_1e21_V_per_m2": 7.78, "asymmetry": 0.02, "Vzz_axis": "towards a neighbouring Sn", "isotope": "197Au", "quadrupole_coupling_size_MHz": 103, "highest_NQR_line_MHz": 51.4}, "Sn": {"Vzz_1e21_V_per_m2": 15.4, "asymmetry": 0.12}, "Sb": {"Vzz_1e21_V_per_m2": 9.1, "asymmetry": 0.11, "isotope": "121Sb", "quadrupole_coupling_size_MHz": 119, "highest_NQR_line_MHz": 35.7}}}, "structure": {"cell": {"a": 12.838, "b": 4.293, "c": 7.039, "beta": 122.92}, "sites": [["Pd", "2a", 0, 0, 0], ["Au", "4i", 0.2676, 0, 0.281], ["Sn", "4i", 0.3711, 0, 0.0234], ["Sb", "4i", 0.1036, 0, 0.4541]], "relaxed_in": "r²SCAN", "starting_structure": "a calculated one from the Alexandria database"}, "ground_state": {"method": "r²SCAN", "program": "our DFT code", "energy_above_hull_meV_per_atom": 15, "magnetic_order": "none"}, "notes_on_the_results": {"notes": ["By Löwdin's projections in our DFT code, Au's d orbitals hold 9.59 electrons, and dxy + dx²−y² − (dxz + dyz)/2 − dz² is −0.01, with z along the axis of Vzz. These counts move charge from anions to cations, so they compare only between sites with like neighbours, and to about 0.03 electron. A positive imbalance makes Vzz more positive, but uneven p orbitals, which aren't counted, often outweigh it.", "The gradient at Pd is what is left of large parts that cancel. In our repeats of gradients over 0.3 × 10²¹ V/m² that passed our other checks, our DFT code's and VASP's sizes differed by over a quarter at 3 of 36 sites of Pd.", "The gradient at Au is less sure than the known error says. Those of linear gold(I) were 11 to 38% too small, and those of square-planar gold(III) up to 1.9 mm/s off, most of all where the measured one is near zero.", "At Pd, Sn and Sb, a coarser mesh of k-points may change the gradient by up to a quarter, or by 0.04 × 10²¹ V/m² where it is small."]}, "run_times": {"this_property": ["Our DFT code, r²SCAN single point with electric field gradients (7 atoms, 2,400 k-points): 30 s on 16 vCPUs (Intel Xeon).", "Our DFT code, r²SCAN single point with electric field gradients on a coarser k-mesh as a check (7 atoms, 1,215 k-points): 2.3 min on 4 vCPUs (Intel Xeon).", "Our DFT code, r²SCAN single point (7 atoms, 576 k-points): 14 s on 16 vCPUs (AMD EPYC).", "Together these used 21 vCPU-minutes."]}}